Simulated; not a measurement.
{"formula": "NaNH2", "space_group": "Fddd", "property": "electric field gradients and quadrupole couplings", "method": {"name": "r²SCAN", "program": "dft", "known_error": "In our tests on 74 crystals, 83 quadrupole couplings of various elements lay typically 10% from the measured ones, and within 25% four times in five, though small ones can be far off."}, "notes": ["The gradients are for atoms at rest. Vzz is the tensor's principal value of largest size. A coupling is the size of eQVzz/h, for the isotope's tabulated quadrupole moment Q (Stone, IAEA, INDC(NDS)-0833, 2021).", "Our tests had no ²H, and no ¹⁴N in a molecule. Where water or a CH₃, NH₃ or NH₄ group turns, a measured coupling is an average, and can be far smaller.", "The remaining notes are on the crystal's structure and ground state.", "The gap in r²SCAN is typically 20 to 30% too narrow, by our tests."], "caution": "Some of these results are doubtful; see the notes after them.", "structure": {"origin_choice": 2, "cell": {"a": 7.843, "b": 9.01, "c": 10.192}, "sites": [["Na", "16g", 0.125, 0.125, 0.272], ["N", "16e", 0.366, 0.125, 0.125], ["H", "32h", 0.051, 0.3399, 0.804]], "relaxed_in": "r²SCAN", "starting_structure": "a measured one, of the deuterated compound, from the Crystallography Open Database"}, "values": {"sites": {"Na": {"Vzz_1e21_V_per_m2": -1.07, "asymmetry": 0.5, "Vzz_axis": "at 80° to its shortest bond (to N)", "isotope": "23Na", "quadrupole_coupling_size_MHz": 2.7, "highest_NQR_line_MHz": 1.4}, "N": {"Vzz_1e21_V_per_m2": -7.4, "asymmetry": 0.83, "isotope": "14N", "quadrupole_coupling_size_MHz": 3.66, "highest_NQR_line_MHz": 3.5}, "H": {"Vzz_1e21_V_per_m2": 3.81, "asymmetry": 0.11, "isotope": "2H", "quadrupole_coupling_size_MHz": 0.263, "highest_NQR_line_MHz": 0.205}}}, "ground_state": {"method": "r²SCAN", "program": "dft", "energy_above_hull_meV_per_atom": 0, "magnetic_order": "none"}, "notes_on_the_results": {"notes": ["Where the asymmetry is near 1, Vzz's sign and axis say little."]}, "run_times": {"this_property": ["r²SCAN single point with electric field gradients (16 atoms, 200 k-points): 8 s on 4 vCPUs (AMD EPYC)."]}}